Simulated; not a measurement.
{"material": "amorphous Hf₅₄Ti₂₂Nb₁₃Al₁₁ oxide", "family": "optical oxide films and glasses", "design": {"base": "Hf", "second": "Nb", "second_percent": 13, "third": "Ti", "third_percent": 22, "fourth": "Al", "fourth_percent": 11}, "nominal_atomic_percent": {"Al": 3.65, "Hf": 17.94, "Nb": 4.32, "O": 66.78, "Ti": 7.31}, "method": "One cell of this glass, which learned potentials quenched from the melt and DFT then relaxed. One cell's values scatter about the glass's. Springs kept the hot anions from pairing. So fast a quench leaves more disorder than a real glass has, and the composition may really crystallise or unmix. VASP then calculated the cells in r²SCAN+rVV10 at one k-point, without spin. A cell counts as relaxed if no force is over 0.15 eV/Å. A learned potential proposes how the ions follow a strain or a field, and directions in which it slides are pinned. That can leave one cell's modulus a fifth too high. The moduli are Voigt's averages, an upper bound. Neighbours are counted within 1.32 times the cation's usual distance to its three nearest anions, and their means are over the cations. The mean bond length averages each kind of bond's median. The formation energy is from the elements' crystals and molecules, whose runs had their own cutoff and k-meshes, with no correction. The electrons' responses are plain r²SCAN's. The spectrum is of independent electrons on a finer mesh, with the empty bands raised by HSE06's shift. Tauc's line is fitted where α is 30,000 to 200,000 per cm, and no gap is given where it ends well below the cells' lowest transitions. The index is at 633 nm, from ε∞ in a finite field, with that spectrum's dispersion.", "check_against_measurements": {"summary": "Against measurements on dense films and bulk glasses of oxides and oxynitrides, this method's mean error, and its root-mean-square error in a change, were: density 1% low and 5% (45 cases); Young's modulus 18% low and 21% (29 cases); index 1% high and 3% (34 cases); dielectric constant κ 3% low and 37% (76 cases); Tauc gap 13% low and 23% (31 cases, and 1 with no value). Over amorphous materials of all sorts, they were 1% high and 2% for 50 bond lengths, and 1% high and 13% for 53 coordination numbers. No formation energy or thermal conductivity was compared.", "properties": {"density": {"bar": "met", "least_change_taken_as_resolved": "12%"}, "Young's modulus": {"bar": "missed, with an error in a change of 21% (23% among films), against a bar of 11% and 64% for predicting no change", "least_change_taken_as_resolved": "26%"}, "refractive index": {"bar": "missed, with an error in a change of 4.1% among films, against a bar of 3.5% and 19% for predicting no change", "least_change_taken_as_resolved": "7%"}, "dielectric constant κ": {"bar": "missed, with an error in a change of 37% (45% among films), against a bar of 15% and 90% for predicting no change", "least_change_taken_as_resolved": "57%"}, "Tauc gap": {"bar": "missed, with an error in a change of 23%, against a bar of 9% and 39% for predicting no change", "least_change_taken_as_resolved": "26%"}, "mean bond length": {"bar": "missed, with an error in a change of 2.7% among films, against a bar of 2% and 22% for predicting no change", "least_change_taken_as_resolved": "4%"}, "mean coordination number": {"bar": "missed, with an error in a change of 13% (15% among films), against a bar of 10% and 69% for predicting no change", "least_change_taken_as_resolved": "17%"}}}, "atoms_in_the_cell": {"Al": 4, "Hf": 18, "Nb": 4, "O": 68, "Ti": 8}, "density_g_per_cm3": 7.153, "youngs_modulus_gpa": 143.337, "mean_coordination": 6.147, "mean_bond_length_angstrom": 2.033, "formation_energy_ev_per_atom": -3.458, "static_dielectric_constant": 21.654, "refractive_index": 2.179, "tauc_gap_ev": 4.067, "bulk_modulus_gpa": 138.571, "shear_modulus_gpa": 53.983, "electronic_dielectric_constant": 4.555, "hse06_gap_between_levels_at_gamma_ev": 4.147, "failures": [], "structure_from_the_learned_potential": {"cubic_cell_side_angstrom": 10.64, "positions_angstrom": {"Al": [[0.165, 1.082, 6.235], [0.109, 7.451, 8.212], [2.749, 10.449, 3.275], [0.749, 3.266, 3.555]], "Hf": [[7.928, 2.078, 8.343], [2.746, 1.961, 5.504], [2.838, 3.728, 0.169], [9.37, 6.002, 4.366], [0.378, 4.417, 8.57], [7.001, 6.081, 2.206], [7.8, 0.545, 0.584], [1.454, 8.85, 5.547], [5.74, 10.123, 8.508], [4.685, 6.846, 9.599], [10.507, 2.444, 0.794], [7.744, 2.828, 3.085], [8.265, 7.788, 9.755], [8.016, 4.518, 10.193], [4.502, 1.572, 1.845], [0.618, 9.682, 0.819], [8.626, 9.874, 6.818], [5.511, 9.058, 1.046]], "Nb": [[1.372, 7.147, 2.877], [6.11, 9.496, 4.803], [4.201, 4.553, 3.616], [4.429, 6.989, 6.239]], "O": [[1.409, 3.259, 1.809], [3.341, 1.704, 0.256], [0.253, 7.438, 4.577], [8.247, 7.279, 3.242], [0.7, 1.994, 4.863], [4.029, 8.762, 10.352], [6.302, 6.765, 5.835], [1.528, 0.21, 2.063], [3.801, 0.09, 8.365], [6.625, 3.855, 6.796], [9.917, 4.3, 0.217], [2.685, 7.128, 9.177], [5.32, 5.963, 3.322], [1.657, 3.829, 6.953], [6.354, 8.366, 9.372], [8.132, 9.468, 4.821], [7.875, 10.639, 8.929], [6.62, 9.434, 6.765], [5.846, 0.134, 10.574], [10.511, 6.019, 2.253], [1.742, 10.279, 9.775], [2.644, 5.882, 3.087], [5.666, 7.005, 0.857], [2.238, 8.72, 3.538], [7.785, 9.086, 0.828], [10.328, 8.183, 10.123], [8.365, 0.391, 2.542], [6.315, 1.291, 7.394], [3.432, 2.956, 8.845], [9.939, 0.477, 0.396], [2.49, 10.54, 5.155], [10.459, 10.023, 5.84], [3.858, 5.232, 5.529], [7.138, 4.268, 1.331], [9.287, 1.203, 7.091], [1.461, 5.202, 10.247], [7.726, 2.141, 4.937], [6.495, 1.771, 1.795], [1.086, 2.627, 9.736], [0.679, 6.015, 7.212], [5.544, 0.568, 4.873], [9.149, 8.252, 7.823], [4.981, 5.714, 7.792], [9.131, 3.729, 8.312], [1.291, 8.692, 7.621], [7.344, 6.032, 8.859], [9.737, 2.807, 2.699], [1.607, 1.253, 7.292], [8.419, 2.326, 10.387], [4.547, 8.494, 5.033], [6.394, 9.008, 2.971], [10.191, 8.893, 2.385], [4.219, 10.187, 2.17], [8.736, 5.851, 6.228], [3.413, 1.499, 3.552], [4.35, 4.902, 10.044], [4.048, 3.69, 1.88], [8.424, 6.397, 0.568], [2.456, 3.681, 4.369], [5.565, 3.263, 4.045], [7.945, 4.773, 3.654], [4.364, 8.282, 7.752], [0.297, 4.719, 4.587], [9.944, 6.112, 9.181], [1.492, 7.599, 1.051], [4.32, 2.718, 6.496], [2.511, 7.106, 5.889], [6.415, 3.354, 9.24]], "Ti": [[7.168, 5.616, 6.993], [4.93, 3.821, 8.25], [8.507, 9.233, 2.881], [2.773, 8.881, 8.863], [6.088, 2.285, 5.711], [0.055, 6.268, 0.379], [1.767, 5.184, 5.794], [2.468, 1.232, 8.997]]}}, "structure_relaxed_by_dft": {"cubic_cell_side_angstrom": 10.623, "positions_angstrom": {"Al": [[0.165, 1.089, 6.218], [0.076, 7.441, 8.184], [2.745, 10.435, 3.27], [0.754, 3.256, 3.528]], "Hf": [[7.918, 2.088, 8.337], [2.755, 1.943, 5.482], [2.829, 3.727, 0.165], [9.367, 5.998, 4.385], [0.355, 4.416, 8.56], [7.011, 6.071, 2.225], [7.776, 0.551, 0.577], [1.444, 8.838, 5.548], [5.725, 10.122, 8.489], [4.719, 6.812, 9.582], [10.478, 2.44, 0.777], [7.729, 2.82, 3.07], [8.242, 7.786, 9.754], [7.99, 4.521, 10.181], [4.491, 1.531, 1.789], [0.624, 9.677, 0.808], [8.604, 9.88, 6.806], [5.496, 9.019, 1.04]], "Nb": [[1.379, 7.14, 2.863], [6.094, 9.475, 4.801], [4.191, 4.518, 3.592], [4.413, 6.96, 6.242]], "O": [[1.411, 3.268, 1.789], [3.294, 1.684, 0.224], [0.26, 7.429, 4.576], [8.248, 7.274, 3.269], [0.71, 1.989, 4.843], [3.981, 8.69, 10.368], [6.302, 6.767, 5.84], [1.517, 0.224, 2.062], [3.791, 0.084, 8.362], [6.628, 3.849, 6.775], [9.904, 4.299, 0.19], [2.726, 7.061, 9.074], [5.321, 5.931, 3.327], [1.66, 3.827, 6.961], [6.328, 8.392, 9.419], [8.113, 9.479, 4.816], [7.845, 0.017, 8.933], [6.606, 9.414, 6.756], [5.797, 0.144, 10.578], [10.489, 6.015, 2.245], [1.732, 10.255, 9.752], [2.662, 5.869, 3.059], [5.683, 6.972, 0.866], [2.225, 8.711, 3.532], [7.781, 9.079, 0.836], [10.31, 8.164, 10.116], [8.354, 0.407, 2.54], [6.317, 1.287, 7.373], [3.424, 2.953, 8.831], [9.913, 0.475, 0.378], [2.503, 10.513, 5.144], [10.44, 10.009, 5.837], [3.861, 5.217, 5.507], [7.144, 4.253, 1.351], [9.281, 1.215, 7.092], [1.452, 5.213, 10.222], [7.743, 2.125, 4.933], [6.48, 1.769, 1.786], [1.071, 2.634, 9.702], [0.649, 6.004, 7.197], [5.521, 0.566, 4.876], [9.108, 8.259, 7.823], [4.959, 5.687, 7.766], [9.086, 3.753, 8.304], [1.276, 8.667, 7.624], [7.267, 6.05, 8.872], [9.73, 2.806, 2.682], [1.609, 1.254, 7.261], [8.409, 2.337, 10.381], [4.532, 8.467, 5.041], [6.382, 8.982, 2.965], [10.177, 8.878, 2.379], [4.199, 10.142, 2.17], [8.736, 5.875, 6.251], [3.422, 1.505, 3.522], [4.338, 4.897, 10.041], [4.063, 3.649, 1.852], [8.412, 6.39, 0.58], [2.463, 3.673, 4.36], [5.596, 3.253, 4.031], [7.961, 4.763, 3.659], [4.397, 8.291, 7.755], [0.31, 4.709, 4.567], [9.887, 6.109, 9.166], [1.5, 7.602, 1.042], [4.324, 2.719, 6.481], [2.504, 7.091, 5.899], [6.401, 3.354, 9.219]], "Ti": [[7.162, 5.615, 6.991], [4.91, 3.793, 8.209], [8.498, 9.227, 2.873], [2.792, 8.83, 8.845], [6.105, 2.288, 5.681], [0.045, 6.263, 0.381], [1.77, 5.166, 5.795], [2.447, 1.219, 8.988]]}}, "run_times": ["melt and quench on the learned potential PET-MAD-S 1.6 (with VASP's single points, to correct its pressure), 6 runs (99 to 102 atoms): 7,617 to 13,079 s each on 4 vCPUs (AMD EPYC).", "r²SCAN+rVV10 relaxation in VASP, 6 runs (99 to 102 atoms): 517 to 1,448 s each on 16 vCPUs (AMD EPYC, Intel Xeon).", "r²SCAN response to a field in VASP, 4 runs (99 to 102 atoms): 1,097 to 2,715 s each on 16 vCPUs (AMD EPYC, Intel Xeon).", "r²SCAN+rVV10 force constants in VASP, 4 runs (99 to 102 atoms): 954 to 1,512 s each on 16 vCPUs (AMD EPYC).", "r²SCAN+rVV10 elastic constants in VASP, 6 runs (99 to 102 atoms): 925 to 2,145 s each on 16 vCPUs (AMD EPYC).", "HSE06 levels in VASP, 4 runs (99 to 102 atoms): 292 to 389 s each on 16 vCPUs (AMD EPYC).", "r²SCAN optical spectrum in VASP, 4 runs (99 to 102 atoms): 884 to 1,687 s each on 16 vCPUs (AMD EPYC)."]}